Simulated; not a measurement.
{"formula": "MgTi4N5", "space_group": "Immm", "property": "surface energy and work function", "of": {"face": "(0 1 0)", "termination": "MgTi4N5, with MgTi4N5 at 2.11 Å beneath it as cut"}, "method": {"name": "r²SCAN on a slab", "program": "dft", "known_error": "In our r²SCAN tests, work functions were 0.2 eV too low on average and up to 0.7 (37 faces of 16 crystals), and five elements' mean surface energies within 21% of measurement; compounds' are untested."}, "notes": ["The surface stress is rough: in our test on one face of a metal, it went from 0.8 to 1.9 N/m with the mesh and the thickness.", "The cut breaks 26.6 Ti–Ti (2.97 to 3.01 Å), 17.7 Ti–N (2.11 Å) and 4.4 Mg–N (2.11 Å) bonds per nm², for the two new faces together.", "The slab is bare and stoichiometric. A learned potential (PET-OMat) chose its cut and starting positions, from which r²SCAN relaxed it. A reconstruction may have been missed, and no other thickness was tried."], "values": {"surface_energy_J_per_m2": 1.43, "work_function_eV": 2.75, "tensile_surface_stress_averaged_over_directions_N_per_m": 3.8, "outer_atoms_move_out_from_slab_middle_A": {"Mg": 0.09, "Ti": -0.12, "N": 0.03}}, "structure": {"cell": {"a": 3.002, "b": 4.221, "c": 15.025}, "sites": [["Mg", "2a", 0, 0, 0], ["Ti", "4i", 0, 0, 0.2014], ["Ti", "4i", 0, 0, 0.4006], ["N", "2d", 0.5, 0, 0.5], ["N", "4j", 0.5, 0, 0.1036], ["N", "4j", 0.5, 0, 0.3006]], "relaxed_in": "r²SCAN", "starting_structure": "a calculated one from the Alexandria database", "slab": {"atoms": 50, "thickness_A": 10.6, "surface_cell": {"a": 3.0, "b": 15.02, "gamma": 90.0}}}, "ground_state": {"method": "r²SCAN", "program": "dft", "energy_above_hull_meV_per_atom": 7, "magnetic_order": "none"}, "run_times": {"this_property": ["The learned potential PET-OMat, first guess at the structure, which DFT may not use (10 atoms): 11 s on 4 vCPUs (AMD EPYC).", "The learned potential PET-OMat, screening and relaxations of candidate slabs, 3 runs (at most 112 atoms): from 30 s (1 face) to 2.5 min (14 faces) on 16 vCPUs, summing to 3.6 min.", "r²SCAN relaxation in a fixed cell (50 atoms, 36 k-points, cell with vacuum, 6 steps): 4 s on one H100 GPU.", "r²SCAN single point, 2 runs: 30 s (10 atoms, 2,232 k-points) and 54 s (50 atoms, 72 k-points, cell with vacuum) on 16 vCPUs.", "r²SCAN relaxation in a fixed cell, 3 runs (cell with vacuum): from 31 s (40 atoms, 54 k-points, 5 steps) to 60 s (60 atoms, 36 k-points, 6 steps) on 16 vCPUs (AMD EPYC), summing to 2.2 min.", "r²SCAN single point, 6 runs: from 22 s (10 atoms, 2,016 k-points) to 59 s (60 atoms, 72 k-points, cell with vacuum) on 16 vCPUs (AMD EPYC), summing to 3.6 min.", "Together these used 2.9 vCPU-hours and 4 s of an H100.", "These runs were for 4 cuts of its faces together."]}}